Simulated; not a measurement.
{"formula": "RbCaBiBr6", "space_group": "P312", "property": "Bader charges", "method": {"name": "r²SCAN+rVV10, with Bader's analysis of the density", "program": "our DFT code", "known_error": "In our tests on over 100 crystals, our DFT code's and VASP's mean charges of an element differed by 0.01 e in the median, and by about 0.3 e at most, in perchlorates, where our DFT code's match a calculation with all the electrons."}, "notes": ["A Bader charge is not an oxidation state: in a salt it's usually smaller, and in an alloy it also counts how the atoms share the space.", "Our own script averages the atoms' charges, and gives any maximum of the density on a bond between two like atoms of a non-metal or metalloid to those atoms.", "The values leave out spin–orbit coupling.", "The remaining notes are on the crystal's structure and ground state.", "Without spin–orbit coupling, the gap in r²SCAN+rVV10 of a compound of Pb, Bi or Po can be far wider than the real one, as it is in PbTe and Bi₂Te₃.", "With spin–orbit coupling a gap in r²SCAN+rVV10 is usually too narrow, so it needn't be nearer the real one than the gap without."], "values": {"mean_charges_e": {"Rb": 0.86, "Ca": 1.56, "Bi": 1.55, "Br": -0.66}, "mean_basin_volumes_Å3": {"Rb": 29.7, "Ca": 13.8, "Bi": 22.0, "Br": 44.0}}, "structure": {"cell": {"a": 7.457, "c": 7.11}, "sites": [["Rb", "1a", 0, 0, 0], ["Ca", "1d", "1/3", "2/3", 0.5], ["Bi", "1f", "2/3", "1/3", 0.5], ["Br", "6l", 0.3758, 0.0017, 0.7344]], "relaxed_in": "r²SCAN+rVV10", "starting_structure": "a calculated one from the Alexandria database"}, "ground_state": {"method": "r²SCAN+rVV10", "program": "our DFT code", "energy_above_hull_meV_per_atom": 17, "magnetic_order": "none"}, "notes_on_the_results": {"notes": ["The basins leave out 4% of the cell, where the density is under 0.001 electrons per bohr³."]}, "run_times": {"this_property": ["Our DFT code, r²SCAN+rVV10 single point with Bader charges (9 atoms, 150 k-points): 19 s on 4 vCPUs (AMD EPYC)."]}}